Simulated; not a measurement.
{"formula": "Y3IrPd2", "space_group": "Cmmm", "property": "plasma frequency and Fermi velocity", "method": {"name": "r²SCAN", "program": "The DFT code and BoltzTraP2 26.3.1", "known_error": "In our tests on 28 metals, its plasma frequencies missed the measured ones by 13% in the median and were mostly too high, most of all in the magnets Fe and FeSn, at 1.7 and 2.6 times the measured."}, "notes": ["BoltzTraP2 interpolated the bands from 2498 irreducible k-points. The sums over the Fermi surface are at 300 K, without spin–orbit coupling. The plasma frequency is Drude's, unscreened. All electrons are taken to have one mean free path λ, which isn't calculated. Correlations that make electrons heavier are left out."], "values": {"plasma_frequency_eV": 5.13, "rms_fermi_velocity_1e5_m_per_s": 6.4, "resistivity_times_mean_free_path_1e-16_ohm_m2": 12.4, "lowest_plasma_frequency_eV": 4.98, "highest_plasma_frequency_eV": 5.37, "resistivity_times_mean_free_path_along_best_axis_1e-16_ohm_m2": 11.4, "resistivity_times_mean_free_path_along_worst_axis_1e-16_ohm_m2": 13.1}, "structure": {"cell": {"a": 4.898, "b": 14.696, "c": 6.968}, "sites": [["Y", "4k", 0, 0, 0.2446], ["Y", "8n", 0, 0.3311, 0.2419], ["Ir", "4i", 0, 0.1643, 0], ["Pd", "2b", 0.5, 0, 0], ["Pd", "2c", 0.5, 0, 0.5], ["Pd", "4j", 0, 0.1673, 0.5]], "relaxed_in": "r²SCAN", "starting_structure": "a calculated one from the Alexandria database"}, "ground_state": {"method": "r²SCAN", "program": "dft", "energy_above_hull_meV_per_atom": 18, "magnetic_order": "none"}, "notes_on_the_results": {"notes": ["The plasma frequency is 5.37 eV along c, 5.05 along a and 4.98 along b, with a root mean square of 5.13. On their own k-mesh, these sums have 0.52 states per eV and atom at the Fermi level.", "The resistivity times λ is 11.4 × 10⁻¹⁶ Ω m² along c, 12.7 along a and 13.1 along b, with a harmonic mean of 12.4."]}, "run_times": {"this_property": ["r²SCAN single point with band energies, 12 runs (12 atoms, 200 k-points): from 10 s (bands at 70 k-points) to 30 s (bands at 833 k-points) on 16 vCPUs (AMD EPYC), summing to 4.3 min.", "BoltzTraP2, band interpolation and Boltzmann transport, 5 runs (12 atoms): from 6 s (8 bands, 70 irreducible k-points) to 35 s (8 bands, 2,498 irreducible k-points) on 4 vCPUs (Intel Xeon), summing to 61 s.", "Together these used 74 vCPU-minutes."]}}